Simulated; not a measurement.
{"series": "Guests making the same hops into vacancies of amorphous W₂N, in which only the guest changes", "guest": "Ta", "host": "amorphous W₂N", "what": "One Ta atom on a site of W, hopping into a vacancy of that site's element beside it. A real glass needn't diffuse by vacancies, which can close up, above all when it's warm.", "method": "Plane-wave PAW DFT in our DFT code, in neutral cells at the host's own lattice, with a Gaussian smearing of 0.1 eV and no vibrational terms. r²SCAN relaxed the atoms to about 0.025 eV/Å, and ran climbing-image elastic bands to 0.06, at the one k-point (¼, ¼, ¼) and without the program's default test that a top has only one unstable direction. Its energies are single points with a search for lower electronic states, on a shifted 2×2×2 mesh, with a smooth cutoff centred on 510 eV, and are extrapolated to no smearing. PBEsol and RPBE have the same structures, scaled to the host's volume in that functional, with no relaxation or search of their own, so a very low barrier can come out negative. They start from r²SCAN's state, or for a foreign guest from V to Ni afresh, with a moment on it.", "search": "The learned potential PET-MAD-S 1.6 tried 24 random vacancies, each with up to three of its nearest like atoms. 23 stayed open at both ends of a hop with a barrier, and each took its easiest such hop. r²SCAN ran 12 of them for the host's own atom, and these are among those that it confirmed. So they aren't a fair sample of all its sites, and probably favour that atom over a guest. A guest starts from that atom's band. The potential also relaxed three bowed paths for it, and r²SCAN ran the lowest that went another way, if that was about as low. Other neighbours' hops, and the vacancy's way back round the guest, weren't tried.", "definitions": "The substitution energy is that of exchanging a host atom for the guest, with both elements as reservoirs. It and the binding count from any lower state to which the host relaxed once its atom was put back (host_settled_by_eV). A vacancy's formation energy is against its own element too. The binding is positive where the guest makes the vacancy cheaper to form. The barrier is the path's top over its start. The activation over the host's own atom is the guest's barrier, less that atom's on the same hop and less the binding. An element's reference is its crystal, relaxed in each functional: body-centred cubic Ta; body-centred cubic W. A rate is (kT/h) exp(−barrier/kT), with that prefactor assumed, for a guest that is already at the start. It ignores the hop back, and so is no rate of diffusion. Neighbours lie within 0.45 Å of the sum of the two covalent radii. Charges and volumes are Bader's, and are null where the program warned of unstable basins at or beside the guest, and for Be, whose charges proved erratic. Moments are Hirshfeld's, and in a host that is otherwise no magnet a small one on the cell alone may be an artefact. atoms_near lists those within 3.6 Å of the guest, by their x, y and z from it in Å. band is at the one k-point, and gives each image's distance of the guest from its start in Å, and its energy in eV. Of the other bands, an unfinished one was usually stopped as too high, so its top is no saddle, and one to no well ends under 0.05 eV below its top. band's_warnings are the program's own codes. estimated_change_at_a_relaxed_volume_eV comes from the pressures and the bulk modulus, and isn't included in any value.", "lab_check": "This sort of host hasn't been checked. In metallic glasses, changes between guests in the main method's mean activation over the host's own atom missed those in measured activation energies of diffusion by 105% of their size.", "known_errors": "Sites differ, and one guest's barriers in one host scatter by a median 60% of their mean. A missed path leaves a barrier too high. Twice as many bowed paths from another seed moved 48 barriers by a mean of 0.000 eV (0.0% of their mean size). Going from the one k-point to the mesh moved 1309 barriers of voids and vacancies by a mean of 0.05 eV (5% of their mean size), and a 3×3×3 mesh then moved 16 voids' barriers by a mean of 0.02 eV (1% of their mean size). VASP's r²SCAN, on the same structures, differed from 23 barriers by a mean of 0.005 eV (0.5% of their mean size). The test of a top's order left 13 voids' barriers unchanged, 12 of them in metallic glasses. Three more, in trial cells of nitrides, gave no comparison, as the repeat found a lower start. No larger cell was tried.", "the_host": {"cells": "3 periodic cells with no surface, chosen from four or five for a low energy and no strong Bragg peak, though so small a cell can be partly ordered or demixed. Learned potentials quenched them from the melt (PET-MAD-S 1.6 at about 300 K/ps), with springs to keep hot anions from pairing. The learned PET-MAD-S 1.6 annealed each briefly and kept whichever of 520 or more local disturbances, swaps of unlike atoms among them, lowered it, and r²SCAN relaxed it to about zero stress. Such a glass can still settle further, and a deposited film can be more porous, less pure or crystalline.", "atoms_in_a_cell": {"N": 36, "W": 72}, "in_r²SCAN_without_spin": {"density_g_cm3": 16.05, "one_cell's_rough_bulk_modulus_GPa": 280, "states_at_the_Fermi_level_per_eV_and_atom": 0.44, "mean_Bader_charges_e": {"N": -1.51, "W": 0.76}}}, "over_the_hops": {"on_W_sites": {"substitution_energy_eV": {"count": 4, "mean": {"r²SCAN": -0.68, "PBEsol": -0.58, "RPBE": -0.59}, "r²SCAN's_range": [-1.21, -0.41], "r²SCAN's_standard_error": 0.19, "methods'_agreement_beyond_0.05_eV": {"on_each_member's_sign": {"agree": 4, "disagree": 0}, "on_each_pair's_order": {"agree": 5, "disagree": 0, "too_close_to_tell": 1}}}, "binding_to_the_vacancy_eV": {"count": 3, "mean": {"r²SCAN": 0.08, "PBEsol": 0.12, "RPBE": 0.09}, "r²SCAN's_range": [-0.04, 0.17], "r²SCAN's_standard_error": 0.06, "methods'_agreement_beyond_0.05_eV": {"on_each_member's_sign": {"agree": 2, "disagree": 0, "too_close_to_tell": 1}, "on_each_pair's_order": {"agree": 3, "disagree": 0}}}, "barrier_eV": {"count": 4, "mean": {"r²SCAN": 1.23, "PBEsol": 1.23, "RPBE": 1.21}, "r²SCAN's_range": [0.83, 1.83], "r²SCAN's_standard_error": 0.23, "methods'_agreement_beyond_0.05_eV": {"on_each_member's_sign": {"agree": 4, "disagree": 0}, "on_each_pair's_order": {"agree": 5, "disagree": 0, "too_close_to_tell": 1}}}, "activation_over_the_host's_own_atom_eV": {"count": 3, "mean": {"r²SCAN": -0.68, "PBEsol": -0.63, "RPBE": -0.62}, "r²SCAN's_range": [-0.88, -0.54], "r²SCAN's_standard_error": 0.1, "methods'_agreement_beyond_0.05_eV": {"on_each_member's_sign": {"agree": 3, "disagree": 0}, "on_each_pair's_order": {"agree": 2, "disagree": 0, "too_close_to_tell": 1}}}}}, "hops": [{"hop": 1, "cell": 1, "between_sites_of": "W", "barrier_eV": {"r²SCAN": 0.83, "PBEsol": 0.77, "RPBE": 0.87}, "substitution_energy_eV": {"r²SCAN": -0.67, "PBEsol": -0.56, "RPBE": -0.58}, "binding_to_the_vacancy_eV": {"r²SCAN": 0.17, "PBEsol": 0.2, "RPBE": 0.18}, "activation_over_the_host's_own_atom_eV": {"r²SCAN": -0.61, "PBEsol": -0.59, "RPBE": -0.54}, "barrier_of_the_host's_own_atom_eV": {"r²SCAN": 1.27, "PBEsol": 1.15, "RPBE": 1.23}, "vacancy's_formation_energy_with_no_guest_eV": {"r²SCAN": 0.19, "PBEsol": 0.34, "RPBE": 0.08}, "log10_of_the_hop's_rate_per_s": {"100 °C": {"r²SCAN": 1.6, "PBEsol": 2.5, "RPBE": 1.1, "spread": 1.4}, "400 °C": {"r²SCAN": 6.9, "PBEsol": 7.4, "RPBE": 6.6, "spread": 0.8}}, "in_r²SCAN": {"with_no_vacancy": {"distance_from_the_site_Å": 0.0, "neighbours": {"N": {"count": 2, "shortest_Å": 2.15, "mean_Å": 2.2}, "W": {"count": 13, "shortest_Å": 2.61, "mean_Å": 3.03}}, "charge_e": 1.04, "volume_Å³": 13.4, "moment_μB": 0.0}, "at_the_start": {"neighbours": {"N": {"count": 2, "shortest_Å": 2.14, "mean_Å": 2.18}, "W": {"count": 12, "shortest_Å": 2.67, "mean_Å": 3.06}}, "charge_e": 1.1, "volume_Å³": 15.1, "moment_μB": 0.0}, "at_the_top": {"neighbours": {"N": {"count": 4, "shortest_Å": 2.2, "mean_Å": 2.45}, "W": {"count": 10, "shortest_Å": 2.71, "mean_Å": 3.08}}, "charge_e": 1.23, "volume_Å³": 15.4, "moment_μB": 0.0}, "moving_most_across_the_top": "the guest", "jump_Å": 1.98, "neighbours_left_behind": 8, "other_atoms_that_moved_over_1_Å": [], "band": [[0.0, 0.0], [0.4, 0.25], [0.8, 0.39], [1.2, 0.74], [1.6, 0.34], [1.8, 0.41], [2.0, 0.5]], "band's_warnings": ["neb_end_point"], "moved_with_spin": false, "rise_in_the_cell's_pressure_from_start_to_top_GPa": -0.81, "estimated_change_at_a_relaxed_volume_eV": {"barrier": -0.05}}}, {"hop": 2, "cell": 1, "between_sites_of": "W", "barrier_eV": {"r²SCAN": 1.36, "PBEsol": 1.25, "RPBE": 1.23}, "end_over_start_eV": {"r²SCAN": 0.73, "PBEsol": 0.6, "RPBE": 0.66}, "substitution_energy_eV": {"r²SCAN": -0.41, "PBEsol": -0.34, "RPBE": -0.35}, "binding_to_the_vacancy_eV": {"r²SCAN": 0.11, "PBEsol": 0.12, "RPBE": 0.1}, "activation_over_the_host's_own_atom_eV": {"r²SCAN": -0.54, "PBEsol": -0.48, "RPBE": -0.49}, "barrier_of_the_host's_own_atom_eV": {"r²SCAN": 1.78, "PBEsol": 1.6, "RPBE": 1.62}, "vacancy's_formation_energy_with_no_guest_eV": {"r²SCAN": 1.09, "PBEsol": 1.42, "RPBE": 1.06}, "log10_of_the_hop's_rate_per_s": {"100 °C": {"r²SCAN": -5.5, "PBEsol": -4.0, "RPBE": -3.7, "spread": 1.8}, "400 °C": {"r²SCAN": 3.0, "PBEsol": 3.8, "RPBE": 3.9, "spread": 0.9}}, "in_r²SCAN": {"with_no_vacancy": {"distance_from_the_site_Å": 0.1, "neighbours": {"W": {"count": 13, "shortest_Å": 2.63, "mean_Å": 2.99}}, "charge_e": 0.82, "volume_Å³": 14.5, "moment_μB": 0.0}, "at_the_start": {"neighbours": {"W": {"count": 12, "shortest_Å": 2.57, "mean_Å": 3.01}}, "charge_e": 0.84, "volume_Å³": 15.9, "moment_μB": 0.0, "atoms_near": "W -1.70 1.46 1.25; W 2.05 -1.25 -1.08; W 0.85 1.16 -2.42; W -2.03 -1.59 1.23; W 2.48 0.18 1.58; W 0.81 -2.47 1.52; W -0.24 -2.91 -0.91; W -0.37 -0.33 3.02; W 0.25 3.06 -0.27; W 0.74 2.14 2.19; W -0.68 -0.89 -2.96; N 2.06 2.39 -1.04"}, "at_the_top": {"neighbours": {"N": {"count": 1, "shortest_Å": 2.58, "mean_Å": 2.58}, "W": {"count": 12, "shortest_Å": 2.58, "mean_Å": 3.08}}, "charge_e": 0.93, "volume_Å³": 15.9, "moment_μB": 0.0}, "moving_most_across_the_top": "the guest", "at_the_end": {"neighbours": {"N": {"count": 2, "shortest_Å": 2.15, "mean_Å": 2.18}, "W": {"count": 12, "shortest_Å": 2.67, "mean_Å": 3.01}}, "charge_e": 1.18, "volume_Å³": 14.3, "moment_μB": 0.0}, "jump_Å": 2.41, "neighbours_left_behind": 6, "other_atoms_that_moved_over_1_Å": [], "band": [[0.0, 0.0], [0.3, 0.14], [0.7, 0.54], [1.2, 1.03], [1.6], [2.1, 0.93], [2.4, 0.61]], "moved_with_spin": false, "rise_in_the_cell's_pressure_from_start_to_top_GPa": 0.23, "estimated_change_at_a_relaxed_volume_eV": {"barrier": 0.01}}}, {"hop": 3, "cell": 2, "between_sites_of": "W", "barrier_eV": {"r²SCAN": 1.83, "PBEsol": 1.98, "RPBE": 1.82}, "end_over_start_eV": {"r²SCAN": 0.82, "PBEsol": 0.89, "RPBE": 0.98}, "substitution_energy_eV": {"r²SCAN": -1.21, "PBEsol": -1.07, "RPBE": -1.08}, "binding_to_the_vacancy_eV": {"r²SCAN": -0.04, "PBEsol": 0.03, "RPBE": 0.0}, "activation_over_the_host's_own_atom_eV": {"r²SCAN": -0.88, "PBEsol": -0.83, "RPBE": -0.84}, "barrier_of_the_host's_own_atom_eV": {"r²SCAN": 2.74, "PBEsol": 2.79, "RPBE": 2.66}, "vacancy's_formation_energy_with_no_guest_eV": {"PBEsol": 0.62, "RPBE": 0.01}, "log10_of_the_hop's_rate_per_s": {"100 °C": {"r²SCAN": -11.8, "PBEsol": -13.9, "RPBE": -11.7, "spread": 2.2}, "400 °C": {"r²SCAN": -0.5, "PBEsol": -1.7, "RPBE": -0.5, "spread": 1.2}}, "in_r²SCAN": {"with_no_vacancy": {"distance_from_the_site_Å": 0.0, "neighbours": {"N": {"count": 2, "shortest_Å": 2.09, "mean_Å": 2.16}, "W": {"count": 12, "shortest_Å": 2.86, "mean_Å": 3.03}}, "charge_e": 1.17, "volume_Å³": 14.2, "moment_μB": 0.0}, "at_the_start": {"neighbours": {"N": {"count": 2, "shortest_Å": 2.13, "mean_Å": 2.18}, "W": {"count": 12, "shortest_Å": 2.83, "mean_Å": 3.08}}, "charge_e": 1.16, "volume_Å³": 15.1, "moment_μB": 0.0, "atoms_near": "N -0.80 0.41 -1.93; N -0.03 -1.27 1.84; W 1.92 -1.64 1.27; W -0.15 2.56 1.20; W 2.54 -0.66 -1.18; W 0.02 -1.31 -2.58; W -2.51 0.56 1.33; W -1.44 2.20 -1.23; W 2.33 1.23 1.30; W 0.33 0.45 2.95; W -1.87 -2.01 1.72; W 1.53 2.75 -1.04; N 2.06 -2.64 -0.46; W 0.91 1.24 -3.12"}, "at_the_top": {"neighbours": {"N": {"count": 5, "shortest_Å": 2.06, "mean_Å": 2.24}, "W": {"count": 8, "shortest_Å": 2.71, "mean_Å": 3.12}}, "charge_e": 1.96, "volume_Å³": 12.4, "moment_μB": 0.0}, "moving_most_across_the_top": "the guest", "at_the_end": {"neighbours": {"N": {"count": 5, "shortest_Å": 2.1, "mean_Å": 2.15}, "W": {"count": 9, "shortest_Å": 2.9, "mean_Å": 3.07}}, "charge_e": 1.99, "volume_Å³": 12.3, "moment_μB": 0.0}, "jump_Å": 2.75, "neighbours_left_behind": 8, "other_atoms_that_moved_over_1_Å": [], "band": [[0.0, 0.0], [0.1, 0.27], [0.3, 0.4], [0.5, 0.53], [0.8, 1.19], [1.4, 1.89], [1.8, 1.82], [2.2, 1.92], [2.5, 1.51], [2.8, 0.88], [2.8, 0.79]], "moved_with_spin": false, "rise_in_the_cell's_pressure_from_start_to_top_GPa": 0.88, "estimated_change_at_a_relaxed_volume_eV": {"barrier": 0.0}}}, {"hop": 4, "cell": 3, "between_sites_of": "W", "no_binding": "Beside the vacancy the guest led to an arrangement that is lower for the host's own atom too, and that gain would count as binding.", "doubts": ["Some of these results are doubtful; see the notes after them."], "barrier_eV": {"r²SCAN": 0.91, "PBEsol": 0.92, "RPBE": 0.91}, "end_over_start_eV": {"r²SCAN": 0.22, "PBEsol": 0.35, "RPBE": 0.36}, "substitution_energy_eV": {"r²SCAN": -0.42, "PBEsol": -0.37, "RPBE": -0.36}, "barrier_of_the_host's_own_atom_eV": {"r²SCAN": 0.93, "PBEsol": 0.78, "RPBE": 0.89}, "vacancy's_formation_energy_with_no_guest_eV": {"PBEsol": 1.9, "RPBE": 1.42}, "log10_of_the_hop's_rate_per_s": {"100 °C": {"r²SCAN": 0.6, "PBEsol": 0.5, "RPBE": 0.6, "spread": 0.1}, "400 °C": {"r²SCAN": 6.4, "PBEsol": 6.3, "RPBE": 6.4, "spread": 0.1}}, "in_r²SCAN": {"with_no_vacancy": {"distance_from_the_site_Å": 0.1, "neighbours": {"W": {"count": 12, "shortest_Å": 2.67, "mean_Å": 2.94}}, "charge_e": 0.8, "volume_Å³": 15.2, "moment_μB": 0.0}, "at_the_start": {"neighbours": {"W": {"count": 11, "shortest_Å": 2.65, "mean_Å": 2.97}}, "charge_e": 0.8, "volume_Å³": 16.4, "moment_μB": 0.0, "atoms_near": "W -0.78 -2.50 -0.34; W 1.85 -1.75 0.80; W 1.38 2.32 -0.31; W -2.08 -0.82 1.67; W 2.55 0.07 -1.32; W 0.07 1.47 -2.51; W -1.55 2.03 1.45; W -1.02 -0.95 -2.75; W 2.50 0.95 1.75; W -0.21 0.19 3.24; N -0.21 3.14 -1.34"}, "at_the_top": {"neighbours": {"N": {"count": 1, "shortest_Å": 2.52, "mean_Å": 2.52}, "W": {"count": 10, "shortest_Å": 2.6, "mean_Å": 3.01}}, "charge_e": 0.9, "volume_Å³": 15.6, "moment_μB": 0.0, "atoms_near": "N -1.84 1.70 -0.27; W -0.13 -2.60 0.12; W -0.87 1.75 1.86; W 0.82 1.41 -2.16; W -0.35 -1.17 -2.42; W -1.41 -1.02 2.18; W 1.97 1.94 0.37; W 2.20 -1.64 1.30; N 0.53 2.93 -0.81; W 3.17 -0.18 -0.94; N -0.33 -3.04 -1.88"}, "moving_most_across_the_top": "W, 3.0 Å from the guest", "at_the_end": {"neighbours": {"N": {"count": 2, "shortest_Å": 2.04, "mean_Å": 2.05}, "W": {"count": 10, "shortest_Å": 2.7, "mean_Å": 3.07}}, "charge_e": 1.4, "volume_Å³": 14.8, "moment_μB": 0.0}, "jump_Å": 2.29, "neighbours_left_behind": 6, "other_atoms_that_moved_over_1_Å": [], "band": [[0.0, 0.0], [0.2, 0.34], [0.8, 0.86], [1.3, -0.09], [1.6, -1.15], [2.1, -1.67], [1.6, -0.76], [1.5, 0.57], [2.0, -0.08], [2.2, -0.13], [2.3, 0.19]], "band_ended_unconverged_with_forces_eV_Å": {"at_its_top": 0.005, "largest": 0.116}, "moved_with_spin": false, "rise_in_the_cell's_pressure_from_start_to_top_GPa": -0.5, "estimated_change_at_a_relaxed_volume_eV": {"barrier": -0.02}}, "notes_on_the_results": {"doubts": ["Between its ends the band dips 1.7 eV below both, so the barrier isn't that of leaving the lowest state on the way."]}}], "run_times": ["r²SCAN relaxations and elastic bands in our DFT code, for a hop into a vacancy, 8 runs (107 atoms): 24 to 108 s each on one H200.", "searches for lower electronic states, and single points in r²SCAN, PBEsol and RPBE, in our DFT code, 15 runs (107 to 108 atoms): 32 to 94 s each on one H200.", "a search for paths on the learned potential PET-MAD-S 1.6, 4 runs (107 atoms): 504 to 948 s each on 4 vCPUs (AMD EPYC).", "r²SCAN relaxations in our DFT code, of a guest on the host's site, 4 runs (108 atoms): 167 to 220 s each on 8 vCPUs (AMD EPYC, Intel Xeon).", "r²SCAN relaxation of an element's crystal in our DFT code, 2 runs (1 atoms): 9 to 11 s each on 8 vCPUs (AMD EPYC).", "PBEsol relaxation of an element's crystal in our DFT code, 2 runs (1 atoms): 7 to 8 s each on 8 vCPUs (AMD EPYC).", "RPBE relaxation of an element's crystal in our DFT code, 2 runs (1 atoms): 8 to 9 s each on 8 vCPUs (AMD EPYC)."]}